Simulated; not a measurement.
{"material": "amorphous Al₇₈Zr₂₂ oxide", "family": "amorphous high-κ oxides", "design": {"base": "Al", "second": "Zr", "second_percent": 22, "third": null, "third_percent": 0, "fourth": null, "fourth_percent": 0, "nitrogen": 0}, "nominal_atomic_percent": {"Al": 29.89, "O": 61.69, "Zr": 8.43}, "method": "One cell of this glass, which learned potentials quenched from the melt and DFT then relaxed. One cell's values scatter about the glass's. Springs kept the hot anions from pairing. So fast a quench leaves more disorder than a real glass has, and the composition may really crystallise or unmix. VASP then calculated the cells in r²SCAN+rVV10 at one k-point, without spin. A cell counts as relaxed if no force is over 0.15 eV/Å. A learned potential proposes how the ions follow a strain or a field, and directions in which it slides are pinned. That can leave one cell's modulus a fifth too high. The moduli are Voigt's averages, an upper bound. Neighbours are counted within 1.32 times the cation's usual distance to its three nearest anions, and their means are over the cations. The mean bond length averages each kind of bond's median. The formation energy is from the elements' crystals and molecules, whose runs had their own cutoff and k-meshes, with no correction. The electrons' responses are plain r²SCAN's. The spectrum is of independent electrons on a finer mesh, with the empty bands raised by HSE06's shift. Tauc's line is fitted where α is 30,000 to 200,000 per cm, and no gap is given where it ends well below the cells' lowest transitions. The index is at 633 nm, from ε∞ in a finite field, with that spectrum's dispersion.", "check_against_measurements": {"summary": "Against measurements on dense films and bulk glasses of oxides and oxynitrides, this method's mean error, and its root-mean-square error in a change, were: density 1% low and 5% (45 cases); Young's modulus 18% low and 21% (29 cases); index 1% high and 3% (34 cases); dielectric constant κ 3% low and 37% (76 cases); Tauc gap 13% low and 23% (31 cases, and 1 with no value). Over amorphous materials of all sorts, they were 1% high and 2% for 50 bond lengths, and 1% high and 13% for 53 coordination numbers. No formation energy or thermal conductivity was compared.", "properties": {"density": {"bar": "met", "least_change_taken_as_resolved": "12%"}, "Young's modulus": {"bar": "missed, with an error in a change of 21% (23% among films), against a bar of 11% and 64% for predicting no change", "least_change_taken_as_resolved": "26%"}, "refractive index": {"bar": "missed, with an error in a change of 4.1% among films, against a bar of 3.5% and 19% for predicting no change", "least_change_taken_as_resolved": "7%"}, "dielectric constant κ": {"bar": "missed, with an error in a change of 37% (45% among films), against a bar of 15% and 90% for predicting no change", "least_change_taken_as_resolved": "57%"}, "Tauc gap": {"bar": "missed, with an error in a change of 23%, against a bar of 9% and 39% for predicting no change", "least_change_taken_as_resolved": "26%"}, "mean bond length": {"bar": "missed, with an error in a change of 2.7% among films, against a bar of 2% and 22% for predicting no change", "least_change_taken_as_resolved": "4%"}, "mean coordination number": {"bar": "missed, with an error in a change of 13% (15% among films), against a bar of 10% and 69% for predicting no change", "least_change_taken_as_resolved": "17%"}}}, "atoms_in_the_cell": {"Al": 30, "O": 61, "Zr": 8}, "density_g_per_cm3": 3.67, "youngs_modulus_gpa": 125.069, "mean_coordination": 5.0, "mean_bond_length_angstrom": 1.899, "formation_energy_ev_per_atom": -3.296, "static_dielectric_constant": 12.975, "refractive_index": 1.785, "tauc_gap_ev": 5.537, "bulk_modulus_gpa": 106.238, "shear_modulus_gpa": 47.963, "electronic_dielectric_constant": 3.122, "hse06_gap_between_levels_at_gamma_ev": 5.709, "failures": [], "structure_from_the_learned_potential": {"cubic_cell_side_angstrom": 10.431, "positions_angstrom": {"Al": [[10.362, 4.529, 9.678], [0.189, 1.557, 0.012], [7.056, 3.357, 5.581], [3.882, 1.566, 1.708], [9.672, 7.921, 6.703], [3.196, 9.471, 1.854], [10.025, 4.75, 4.197], [3.045, 1.968, 9.118], [3.315, 10.224, 6.594], [2.359, 3.704, 4.245], [8.372, 5.825, 6.242], [6.039, 2.362, 8.038], [9.347, 7.298, 9.316], [5.48, 6.987, 2.032], [5.155, 3.955, 2.634], [6.829, 2.047, 0.518], [3.158, 6.722, 3.061], [7.644, 3.161, 2.859], [1.249, 8.39, 4.878], [1.748, 0.758, 4.171], [8.268, 10.027, 9.237], [9.291, 0.97, 2.682], [5.748, 4.79, 10.275], [3.296, 2.832, 6.572], [5.25, 10.314, 9.758], [10.22, 3.278, 6.644], [3.818, 7.875, 8.197], [1.984, 7.138, 0.195], [3.274, 5.214, 9.114], [1.907, 5.936, 6.071]], "O": [[0.326, 7.525, 10.301], [5.087, 3.117, 6.705], [10.086, 3.725, 8.243], [6.902, 0.476, 10.084], [2.628, 9.158, 7.823], [0.867, 7.359, 6.303], [8.898, 3.946, 5.586], [8.129, 1.861, 4.067], [9.394, 6.32, 4.801], [8.252, 2.045, 1.574], [6.668, 4.274, 1.565], [6.244, 6.428, 0.542], [2.925, 0.529, 2.823], [2.915, 2.358, 0.478], [6.548, 3.216, 9.585], [0.319, 3.268, 0.464], [9.47, 7.224, 2.344], [7.805, 7.583, 6.072], [1.204, 8.813, 3.17], [3.326, 4.528, 5.522], [4.929, 7.412, 6.704], [2.473, 2.173, 5.043], [2.442, 6.898, 4.606], [2.154, 6.218, 1.741], [1.062, 4.238, 3.188], [9.053, 5.623, 10.215], [8.38, 8.518, 10.145], [0.062, 0.536, 1.393], [6.28, 3.591, 3.999], [9.848, 9.161, 5.377], [10.009, 8.887, 8.142], [6.944, 7.178, 2.946], [2.026, 8.862, 0.769], [8.828, 9.685, 2.735], [2.966, 3.555, 8.261], [7.747, 10.059, 7.524], [4.146, 8.098, 2.442], [6.817, 5.03, 6.263], [2.745, 1.285, 7.341], [7.272, 9.728, 4.9], [1.567, 1.007, 9.468], [0.065, 1.154, 3.981], [4.619, 5.681, 2.928], [2.941, 6.114, 7.496], [4.905, 10.275, 6.042], [9.578, 0.765, 9.271], [8.826, 4.496, 2.881], [1.575, 5.258, 9.906], [3.455, 3.327, 2.819], [10.305, 1.467, 6.664], [0.868, 4.445, 5.685], [2.046, 9.921, 5.396], [4.025, 4.619, 0.346], [7.347, 2.071, 6.777], [3.45, 7.034, 9.7], [5.13, 5.242, 8.616], [5.508, 2.201, 1.751], [5.241, 8.984, 8.646], [4.326, 10.398, 0.817], [4.77, 1.383, 8.908], [9.208, 6.458, 7.718]], "Zr": [[8.62, 0.637, 5.61], [8.382, 8.157, 4.0], [2.106, 4.135, 1.258], [8.13, 5.96, 1.556], [0.769, 0.071, 7.919], [0.019, 8.857, 1.503], [6.276, 9.012, 6.632], [4.883, 5.393, 6.682]]}}, "structure_relaxed_by_dft": {"cubic_cell_side_angstrom": 10.44, "positions_angstrom": {"Al": [[10.375, 4.541, 9.688], [0.182, 1.565, 0.018], [7.046, 3.362, 5.585], [3.879, 1.575, 1.722], [9.683, 7.927, 6.703], [3.2, 9.485, 1.865], [10.033, 4.755, 4.198], [3.046, 1.972, 9.135], [3.309, 10.237, 6.603], [2.367, 3.706, 4.25], [8.374, 5.832, 6.246], [6.046, 2.355, 8.043], [9.36, 7.32, 9.316], [5.486, 6.995, 2.026], [5.162, 3.957, 2.628], [6.832, 2.051, 0.518], [3.16, 6.738, 3.061], [7.655, 3.164, 2.856], [1.258, 8.393, 4.888], [1.749, 0.762, 4.183], [8.262, 10.037, 9.249], [9.299, 0.973, 2.684], [5.759, 4.794, 10.276], [3.3, 2.834, 6.583], [5.246, 10.324, 9.772], [10.225, 3.277, 6.646], [3.819, 7.878, 8.203], [1.988, 7.143, 0.195], [3.283, 5.218, 9.125], [1.913, 5.938, 6.076]], "O": [[0.325, 7.534, 10.315], [5.094, 3.116, 6.71], [10.135, 3.722, 8.251], [6.9, 0.478, 10.097], [2.627, 9.163, 7.827], [0.862, 7.352, 6.298], [8.902, 3.945, 5.592], [8.135, 1.857, 4.055], [9.386, 6.321, 4.801], [8.26, 2.042, 1.568], [6.682, 4.275, 1.561], [6.263, 6.427, 0.541], [2.916, 0.536, 2.83], [2.914, 2.363, 0.483], [6.553, 3.215, 9.589], [0.319, 3.278, 0.468], [9.473, 7.234, 2.341], [7.815, 7.596, 6.084], [1.23, 8.798, 3.175], [3.324, 4.525, 5.535], [4.934, 7.42, 6.716], [2.473, 2.174, 5.052], [2.462, 6.899, 4.62], [2.166, 6.225, 1.737], [1.073, 4.254, 3.193], [9.067, 5.632, 10.224], [8.379, 8.527, 10.15], [0.069, 0.536, 1.397], [6.289, 3.597, 3.995], [9.862, 9.166, 5.376], [10.017, 8.886, 8.148], [6.946, 7.173, 2.952], [2.034, 8.866, 0.774], [8.843, 9.695, 2.745], [2.98, 3.56, 8.272], [7.748, 10.069, 7.535], [4.157, 8.109, 2.445], [6.819, 5.039, 6.259], [2.741, 1.288, 7.353], [7.272, 9.741, 4.907], [1.56, 1.027, 9.477], [0.064, 1.145, 3.989], [4.621, 5.685, 2.913], [2.948, 6.123, 7.503], [4.9, 10.29, 6.047], [9.588, 0.754, 9.288], [8.839, 4.496, 2.88], [1.582, 5.264, 9.917], [3.462, 3.326, 2.824], [10.309, 1.468, 6.671], [0.864, 4.447, 5.683], [2.049, 9.93, 5.4], [4.036, 4.616, 0.339], [7.354, 2.077, 6.779], [3.453, 7.035, 9.706], [5.143, 5.252, 8.623], [5.509, 2.212, 1.747], [5.238, 8.994, 8.656], [4.318, 10.419, 0.819], [4.768, 1.383, 8.915], [9.213, 6.46, 7.725]], "Zr": [[8.626, 0.63, 5.603], [8.384, 8.161, 4.001], [2.11, 4.139, 1.262], [8.139, 5.962, 1.557], [0.758, 0.076, 7.935], [0.031, 8.863, 1.512], [6.272, 9.021, 6.635], [4.885, 5.395, 6.686]]}}, "run_times": ["melt and quench on the learned potential PET-MAD-S 1.6, 3 runs (99 atoms): 5,628 to 5,799 s each on 4 vCPUs (Intel Xeon).", "r²SCAN+rVV10 relaxation in VASP, 6 runs (99 to 102 atoms): 320 to 523 s each on 16 vCPUs (AMD EPYC).", "r²SCAN response to a field in VASP, 4 runs (99 to 102 atoms): 550 to 1,236 s each on 16 vCPUs (AMD EPYC, Intel Xeon).", "r²SCAN+rVV10 force constants in VASP, 4 runs (99 to 102 atoms): 390 to 1,020 s each on 16 vCPUs (AMD EPYC, Intel Xeon).", "r²SCAN+rVV10 elastic constants in VASP, 6 runs (99 to 102 atoms): 519 to 881 s each on 16 vCPUs (AMD EPYC, Intel Xeon).", "HSE06 levels in VASP, 4 runs (99 to 102 atoms): 122 to 187 s each on 16 vCPUs (AMD EPYC).", "r²SCAN optical spectrum in VASP, 4 runs (99 to 102 atoms): 349 to 625 s each on 16 vCPUs (AMD EPYC).", "melt and quench on the learned potential PET-MAD-S 1.6 (with VASP's single points, to correct its pressure), 3 runs (102 atoms): 7,954 to 7,985 s each on 4 vCPUs (AMD EPYC)."]}